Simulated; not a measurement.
{"formula": "La2Pd2GeP", "space_group": "P-6m2", "property": "plasma frequency and Fermi velocity", "method": {"name": "r²SCAN", "program": "The DFT code and BoltzTraP2 26.3.1", "known_error": "In our tests on 28 metals, its plasma frequencies missed the measured ones by 13% in the median and were mostly too high, most of all in the magnets Fe and FeSn, at 1.7 and 2.6 times the measured."}, "notes": ["BoltzTraP2 interpolated the bands from 288 irreducible k-points. The sums over the Fermi surface are at 300 K, without spin–orbit coupling. The plasma frequency is Drude's, unscreened. All electrons are taken to have one mean free path λ, which isn't calculated. Correlations that make electrons heavier are left out."], "values": {"plasma_frequency_eV": 3.15, "rms_fermi_velocity_1e5_m_per_s": 4.02, "resistivity_times_mean_free_path_1e-16_ohm_m2": 25.9, "lowest_plasma_frequency_eV": 1.15, "highest_plasma_frequency_eV": 3.77, "resistivity_times_mean_free_path_along_best_axis_1e-16_ohm_m2": 19.9, "resistivity_times_mean_free_path_along_worst_axis_1e-16_ohm_m2": 66.9}, "structure": {"cell": {"a": 4.309, "c": 8.266}, "sites": [["La", "2g", 0, 0, 0.2427], ["Pd", "1c", "1/3", "2/3", 0], ["Pd", "1f", "2/3", "1/3", 0.5], ["Ge", "1d", "1/3", "2/3", 0.5], ["P", "1e", "2/3", "1/3", 0]], "relaxed_in": "r²SCAN", "starting_structure": "a calculated one from the Open Quantum Materials Database"}, "ground_state": {"method": "r²SCAN", "program": "dft", "energy_above_hull_meV_per_atom": 11, "magnetic_order": "none"}, "notes_on_the_results": {"notes": ["The plasma frequency is 3.77 eV in the ab plane and 1.15 along c, with a root mean square of 3.15. On their own k-mesh, these sums have 0.52 states per eV and atom at the Fermi level.", "The resistivity times λ is 19.9 × 10⁻¹⁶ Ω m² in the ab plane and 66.9 along c, with a harmonic mean of 25.9."]}, "run_times": {"this_property": ["r²SCAN single point with band energies, 2 runs (6 atoms, 405 k-points): 18 s (bands at 64 k-points) and 23 s (bands at 135 k-points) on 4 vCPUs (AMD EPYC).", "r²SCAN single point with band energies, 3 runs (6 atoms, 405 k-points): from 10 s (bands at 288 k-points) to 15 s (bands at 320 k-points) on 16 vCPUs (AMD EPYC), summing to 39 s.", "BoltzTraP2, band interpolation and Boltzmann transport, 3 runs (6 atoms): from 4 s (4 bands, 64 irreducible k-points) to 6 s (5 bands, 288 irreducible k-points) on 4 vCPUs (AMD EPYC), summing to 16 s.", "Together these used 14 vCPU-minutes."]}}